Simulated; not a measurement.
{"title": "Solution and diffusion of O in amorphous Ta₅₀N₃₂O₁₈", "host": "amorphous Ta₅₀N₃₂O₁₈", "guest": "O", "method": "Plane-wave PAW DFT in VASP 6.6.1, as means over periodic cells of 100 to 120 atoms that learned potentials quenched. The learned potential PET-MAD-S 1.6 mapped the guest's sites and hops. r²SCAN chose among them, and relaxed the lowest site and the highest saddle. PBEsol and RPBE are single points on those structures, scaled to their own volumes of the host, and may themselves prefer others. The searches, relaxations and vibrations used 400 eV, the k-point (¼, ¼, ¼), Gaussian smearing of 0.15 eV and, for most elements, cheaper PAW files. The final single points used 500 eV, a shifted 2×2×2 mesh and smearing of 0.1 eV, extrapolated to none, with the files N_GW_new, O_GW_new, Ta_pv. Atoms were moved without spin. r²SCAN's final run was repeated from starting moments for the glass alone, and for another structure if that or a rough test of its own gained over 0.01 eV. The lower counts, and the other methods have no spin. r²SCAN favours moments, so a few μB in a cell needn't mean that the real glass is magnetic. The potential's own forces on the glass alone were subtracted from it, and we added weak springs against the glass's rearrangements, which it puts too low. Sites and tops were ranked by DFT's single points, less the potential's estimate of their further relaxation, and it also chose the steps of DFT's relaxations. The highest saddle was converged on DFT's forces, has a negative curvature along its mode, and was relaxed to both sides. The energies of the other sites and tops are r²SCAN's single points at structures that the potential relaxed, and so are too high, and can lie over the converged saddle. The chain's neighbours and jumps are all the potential's, and its sample of places is spread evenly over the potential's ranking.", "lab_check": "This sort of case hasn't been checked against measurements. For H in metallic glasses, the same calculation mostly gave barriers that were too high, by 30 to 80%, and too low a D.", "known_errors": "Six cells with H, O or F were repeated in r²SCAN in four ways: on a 3×3×3 mesh, at 600 eV with more exact PAW files, relaxed on the final settings, and in a second program (our DFT code). The activation energy of diffusion moved by at most 0.08 eV or 6%, and the solution energy by at most 0.03 eV or 14% for H, and 0.11 eV or 3% for O and F. The search can err by more. A harder map, from another seed, changed neither energy in three cells with H. In six with O or F it left the solution energy alone, and changed the activation energy by −7 to +3%, or once by −13% through a fall of the glass's own. In three with Cl it moved the solution energy by −0.9 to +0.2 eV (up to 70%), and the activation energy by −8 to +39%. Relaxing four more sites in DFT gave a lower total energy in 2 of 12 cells with O or F, by 8 and 24% of the activation energy, perhaps through falls of the glass's own. No other guest had these tests. They came before a further search, with the guest in each host atom's place, which a cell names if it had it. Between the cells of one glass, the activation energy of diffusion has a standard deviation of about 15%. The solution energy's is 0.06 eV for H in alloys and 0.2 eV in nitrides and carbides (of a typical 0.4 eV), 0.2 to 0.3 eV for N, O and F (about 10%), 0.3 to 0.4 eV for B, C and Cl (35 to 50%), and 0.2, 0.45 and 0.7 eV for He, S and Ar (about 20%). Br's is 0.7 eV, as large as its typical value. A smaller difference between two hosts may be chance.", "the_host": {"cells": "3 periodic cells with no surface, chosen from four or five for a low energy and no strong Bragg peak, though so small a cell can be partly ordered or demixed. Learned potentials quenched them from the melt (NEP89, under 1 GPa, at about 100 and 600 K/ps; PET-MAD-S 1.6 at about 300 K/ps), with springs to keep hot anions from pairing. The learned PET-MAD-S 1.6 annealed each briefly and kept whichever of 410 or more local disturbances, swaps of unlike atoms among them, lowered it, and r²SCAN relaxed it to about zero stress, in our DFT code, which also gave its density and modulus. Such a glass can still settle further, and a deposited film can be more porous, less pure or crystalline.", "atoms_in_a_cell": {"N": 36, "O": 20, "Ta": 56}, "density_g_cm3": 13.16, "rough_bulk_modulus_GPa": 230.0}, "definitions": "The guest is one added, neutral atom in a cell of fixed size. No atom is taken out, so a slow reaction with the film could end lower. Its solution energy is that of the lowest site found, over the glass and one atom's share of triplet O₂ gas, in the same method. The activation energy of permeation is that of the highest saddle on the lowest chain of hops found that repeats without end, in whichever direction is easiest, from the same zero, and can be negative. That of diffusion is the difference of the two. Both are for a dilute guest that has found the lowest site, with no pores, surfaces or other guests, and none of the three includes vibrations. A chain restores the glass once in each period, so any easier way that leaves it changed, as by trading places with its atoms, is missed. Sites at which the potential shows that the glass has had a fall of its own aren't used. Where DFT still finds that the glass's moves at the site or the saddle lower it without the guest, that energy counts from the lower glass. The guest's own damage can hide such a fall, and none is taken out of the total energies of the chain and the other places. Vibrations are the guest's own, harmonic, with the host held, and at the saddle the two highest count. All three can be real there, since the unstable mode also moves the host. A zero-point term is to be added to its energy. D can be off by several orders of magnitude, and by most when cold. It's the chain's mean squared jump times the quantum harmonic rate from the lowest site over the highest saddle, with no tunnelling, no other sites filled and no other saddles. Its mean over the cells is geometric. A partial volume comes from the rise in pressure and the host's rough bulk modulus, and so does the estimated change at a relaxed volume, which isn't included in any value. Neighbours are at most 15% farther than the nearest atom, or 28% once each distance is divided by the sum of the two covalent radii. atoms_near gives the x, y and z from the guest, in Å, of the atoms within 3.4 Å. Charges are Bader's.", "means_over_the_cells": {"solution_energy_eV": {"r²SCAN": -4.32, "PBEsol": -4.26, "RPBE": -3.63}, "activation_energy_of_permeation_eV": {"r²SCAN": -1.86, "PBEsol": -1.66, "RPBE": -1.36}, "activation_energy_of_diffusion_eV": {"r²SCAN": 2.47, "PBEsol": 2.6, "RPBE": 2.27}, "zero-point_terms_eV": {"r²SCAN": {"solution_energy": 0.04, "activation_energy_of_permeation": 0.02, "activation_energy_of_diffusion": -0.02}}, "log10_of_D_in_m²_per_s": {"25 °C": {"r²SCAN": -48.2, "PBEsol": -50.5, "RPBE": -45.0, "spread": 5.5}, "100 °C": {"r²SCAN": -39.8, "PBEsol": -41.6, "RPBE": -37.2, "spread": 4.4}, "400 °C": {"r²SCAN": -25.0, "PBEsol": -26.0, "RPBE": -23.6, "spread": 2.4}}, "log10_of_the_ideal_gas's_pressure_in_bar_that_half_fills_the_lowest_site": {"25 °C": {"r²SCAN": -135.9, "PBEsol": -133.7, "RPBE": -112.5, "spread": 23.4}, "100 °C": {"r²SCAN": -106.6, "PBEsol": -104.9, "RPBE": -87.9, "spread": 18.7}, "400 °C": {"r²SCAN": -54.8, "PBEsol": -53.9, "RPBE": -44.5, "spread": 10.4}}}, "methods_agree_on_the_sign_of": {"solution_energy": true, "activation_energy_of_permeation": true}, "methods'_spread_as_a_%_of_the_activation_energy_of_diffusion": 13, "by_cell": {"cell 1": {"search": "On the potential, 220 starts, 100 shakes of the lower sites and 426 rough paths gave sites at 135 places over 1 Å apart, and 46 saddles. No saddles were found to join 5 of the paths that were refined, which count by their highest points. Of its 202 minima, 2 weren't used, as the glass there had made a move that, on the potential, also lowers it without the guest. In its further search for the lowest site, 1455 starts had the guest in a host atom's place, and that atom in a hole beside it.", "solution_energy_eV": {"r²SCAN": -4.41, "PBEsol": -4.32, "RPBE": -3.68}, "activation_energy_of_permeation_eV": {"r²SCAN": -1.45, "PBEsol": -1.39, "RPBE": -1.03}, "activation_energy_of_diffusion_eV": {"r²SCAN": 2.96, "PBEsol": 2.93, "RPBE": 2.65}, "r²SCAN": {"lowest_site": {"neighbours_Å": "Ta 2.00, Ta 2.09, Ta 2.11, Ta 2.17", "charge_e": -1.28, "cell's_moment_μB": {"with_the_guest": 0.0, "glass_alone": 0.0}, "wavenumbers_per_cm": "402, 517, 644", "partial_volume_Å³": 5.6, "estimated_change_at_a_relaxed_volume_eV": -0.03, "host's_largest_move_Å": "N 0.72", "without_the_guest": "the glass relaxes back", "atoms_near": "Ta 0.71 -0.28 1.85; Ta 0.10 1.63 -1.30; Ta -0.35 -2.02 -0.50; Ta -1.89 0.92 0.54; O 1.24 -1.44 -1.79; O -0.56 0.17 -2.61; N -1.26 -0.04 2.40; N -0.35 2.51 0.99; N -2.42 -1.10 -0.72; O 2.19 1.30 -1.22"}, "highest_saddle": {"neighbours_Å": "Ta 1.99, Ta 2.02, Ta 2.08", "charge_e": -1.32, "cell's_moment_μB": {"with_the_guest": 0.0, "glass_alone": 0.0}, "wavenumbers_per_cm": "186i, 527, 742", "partial_volume_Å³": 11.1, "estimated_change_at_a_relaxed_volume_eV": -0.09, "host's_largest_move_Å": "Ta 0.43", "without_the_guest": "the glass relaxes back", "atoms_near": "Ta 0.03 0.04 -1.99; Ta -1.34 -0.44 1.44; Ta 1.94 0.22 0.72; N 0.47 -0.21 2.46; N 1.53 1.65 -1.22; Ta 0.03 2.58 -0.08; Ta 0.00 -2.59 -0.16; N -1.54 1.74 1.26; N 1.99 -2.01 0.62; N -2.27 0.28 -1.93; N -2.17 -2.15 0.67; Ta 2.62 -1.42 -1.42; Ta -3.02 1.36 -0.23; Ta -2.57 -1.66 -1.31; Ta -0.04 1.86 2.79"}, "total_energies_over_the_lowest_site's_on_the_searches'_settings_eV": {"an_even_sample_of_the_places": [["3 Ta", 1.01], ["4 Ta", 1.59], ["4 Ta", 1.92], ["5 Ta", 2.54], ["1 N, 3 Ta", 2.3], ["3 Ta", 2.66], ["4 Ta", 3.55], ["3 Ta", 3.83], ["1 N, 2 Ta", 5.44], ["1 N, 3 Ta", 6.62]], "one_period_of_the_chain": [{"from": "4 Ta", "site_eV": 2.7, "jump_Å": 0.9, "through": "4 Ta", "converged_saddle_eV": 3.07}, {"from": "4 Ta", "site_eV": 3.11, "jump_Å": 0.7, "through": "4 Ta", "top_eV": 3.18}, {"from": "5 Ta", "site_eV": 2.54, "jump_Å": 1.8, "through": "4 Ta", "top_eV": 3.12}, {"from": "4 Ta", "site_eV": 2.07, "jump_Å": 0.9, "through": "4 Ta", "top_eV": 2.22}, {"from": "4 Ta", "site_eV": 1.73, "jump_Å": 1.5, "through": "4 Ta", "top_eV": 1.88}, {"from": "5 Ta", "site_eV": 1.25, "jump_Å": 3.3, "through": "4 Ta", "rough_path's_top_eV": 2.04}, {"from": "1 N, 4 Ta", "site_eV": 1.65, "jump_Å": 0.3, "through": "4 Ta", "top_eV": 2.05}, {"from": "4 Ta", "site_eV": 0.73, "jump_Å": 0.1, "through": "4 Ta", "top_eV": 1.25}, {"from": "4 Ta", "site_eV": 1.29, "jump_Å": 0.0, "through": "4 Ta", "top_eV": 1.44}, {"from": "4 Ta", "site_eV": 1.07, "jump_Å": 1.8, "through": "3 Ta", "top_eV": 1.77}, {"from": "4 Ta", "site_eV": 0.96, "jump_Å": 1.7, "through": "3 Ta", "top_eV": 1.51}, {"from": "4 Ta", "site_eV": 0.7, "jump_Å": 0.0, "through": "4 Ta", "top_eV": 1.43}, {"from": "4 Ta", "site_eV": 1.33, "jump_Å": 0.1, "through": "4 Ta", "top_eV": 1.0}, {"from": "4 Ta", "site_eV": 0.28, "jump_Å": 1.4, "through": "2 Ta", "top_eV": 1.39}, {"from": "3 Ta", "site_eV": 1.43, "jump_Å": 1.5, "through": "4 Ta", "top_eV": 3.04}, {"from": "4 Ta", "site_eV": 2.9, "jump_Å": 0.6, "through": "4 Ta", "top_eV": 3.07}, {"from": "5 Ta", "site_eV": 2.72, "jump_Å": 1.3, "through": "5 Ta", "top_eV": 3.13}, {"from": "4 Ta", "site_eV": 2.51, "jump_Å": 0.8, "through": "5 Ta", "top_eV": 2.85}, {"from": "2 N, 4 Ta", "site_eV": 2.67, "jump_Å": 2.0, "through": "1 N, 5 Ta", "top_eV": 3.03}, {"from": "4 Ta", "site_eV": 1.34, "jump_Å": 1.9, "through": "1 N, 5 Ta", "top_eV": 3.21}, {"from": "5 Ta", "site_eV": 2.25, "jump_Å": 1.6, "through": "4 Ta", "top_eV": 2.71}, {"from": "4 Ta", "site_eV": 2.12, "jump_Å": 1.5, "through": "1 N, 5 Ta", "top_eV": 3.08}, {"from": "1 N, 4 Ta", "site_eV": 2.77, "jump_Å": 1.2, "through": "4 Ta", "top_eV": 3.04}]}}}, "cell 2": {"search": "On the potential, 220 starts, 100 shakes of the lower sites and 440 rough paths gave sites at 120 places over 1 Å apart, and 19 saddles. No saddles were found to join 3 of the paths that were refined, which count by their highest points. Of its 195 minima, 6 weren't used, as the glass there had made a move that, on the potential, also lowers it without the guest. In its further search for the lowest site, 1422 starts had the guest in a host atom's place, and that atom in a hole beside it.", "solution_energy_eV": {"r²SCAN": -4.5, "PBEsol": -4.44, "RPBE": -3.83}, "activation_energy_of_permeation_eV": {"r²SCAN": -2.66, "PBEsol": -2.45, "RPBE": -2.1}, "activation_energy_of_diffusion_eV": {"r²SCAN": 1.84, "PBEsol": 1.99, "RPBE": 1.72}, "r²SCAN": {"lowest_site": {"neighbours_Å": "Ta 2.10, Ta 2.12, Ta 2.16, Ta 2.18", "charge_e": -1.29, "cell's_moment_μB": {"with_the_guest": 0.0, "glass_alone": 0.0}, "wavenumbers_per_cm": "441, 500, 528", "partial_volume_Å³": 4.4, "estimated_change_at_a_relaxed_volume_eV": -0.01, "host's_largest_move_Å": "N 2.48", "without_the_guest": "the glass relaxes to another state, at +0.08 eV on the searches' settings, and with only some of those moves to one at -0.41", "atoms_near": "Ta 0.13 -1.71 -1.21; Ta 1.06 1.42 -1.17; Ta -1.89 0.61 -0.85; Ta -0.14 -1.06 1.91; O -1.16 -2.20 0.35; O -1.41 1.95 0.73; O 1.78 -0.50 1.85; N 1.86 -0.41 -1.82; N -0.59 0.74 2.78; N 1.48 2.65 0.48; O 1.85 -2.54 -0.16; Ta -2.57 0.81 2.05"}, "highest_saddle": {"neighbours_Å": "Ta 1.93, Ta 1.97, Ta 2.30, Ta 2.41", "charge_e": -1.28, "cell's_moment_μB": {"with_the_guest": 0.0, "glass_alone": 0.0}, "wavenumbers_per_cm": "223, 252, 788", "partial_volume_Å³": 10.1, "estimated_change_at_a_relaxed_volume_eV": -0.09, "host's_largest_move_Å": "Ta 0.41", "without_the_guest": "the glass relaxes back", "atoms_near": "Ta 1.58 -0.60 -0.94; Ta -1.23 1.05 1.13; Ta -1.40 0.21 -1.82; Ta 1.09 -0.62 2.06; N -0.97 -0.90 2.09; O -2.54 -0.23 -0.11; N 2.13 1.36 -0.44; O 0.54 0.74 -2.52; Ta -0.51 -2.83 0.98; Ta -0.39 2.98 -0.71"}, "total_energies_over_the_lowest_site's_on_the_searches'_settings_eV": {"an_even_sample_of_the_places": [["4 Ta", 1.39], ["4 Ta", 1.99], ["2 Ta", 2.08], ["4 Ta", 1.82], ["4 Ta", 2.88], ["4 Ta", 2.48], ["4 Ta", 2.45], ["1 O, 4 Ta", 2.89], ["1 N, 4 Ta", 5.44], ["3 N, 1 O, 4 Ta", 6.85]], "one_period_of_the_chain": [{"from": "4 Ta", "site_eV": 2.33, "jump_Å": 2.0, "through": "4 Ta", "converged_saddle_eV": 2.38}, {"from": "4 Ta", "site_eV": 1.71, "jump_Å": 2.1, "through": "3 Ta", "converged_saddle_eV": 2.34}, {"from": "4 Ta", "site_eV": 1.39, "jump_Å": 0.1, "through": "4 Ta", "top_eV": 2.51}, {"from": "4 Ta", "site_eV": 1.38, "jump_Å": 2.0, "through": "3 Ta", "top_eV": 2.53}, {"from": "4 Ta", "site_eV": 1.24, "jump_Å": 1.9, "through": "4 Ta", "top_eV": 1.71}, {"from": "4 Ta", "site_eV": 0.86, "jump_Å": 0.7, "through": "1 O, 4 Ta", "top_eV": 2.25}, {"from": "1 O, 4 Ta", "site_eV": 1.46, "jump_Å": 0.0, "through": "1 O, 4 Ta", "top_eV": 1.53}, {"from": "1 O, 4 Ta", "site_eV": 1.6, "jump_Å": 3.2, "through": "4 Ta", "rough_path's_top_eV": 2.68}, {"from": "4 Ta", "site_eV": 1.13, "jump_Å": 0.1, "through": "4 Ta", "top_eV": 2.01}, {"from": "4 Ta", "site_eV": 1.59, "jump_Å": 3.6, "through": "3 Ta", "rough_path's_top_eV": 2.74}, {"from": "4 Ta", "site_eV": 1.77, "jump_Å": 0.1, "through": "4 Ta", "converged_saddle_eV": 1.89}, {"from": "4 Ta", "site_eV": 1.62, "jump_Å": 1.4, "through": "4 Ta", "top_eV": 2.51}]}}}, "cell 3": {"search": "On the potential, 220 starts, 100 shakes of the lower sites and 313 rough paths gave sites at 127 places over 1 Å apart, and 63 saddles. No saddles were found to join 2 of the paths that were refined, which count by their highest points. In its further search for the lowest site, 1436 starts had the guest in a host atom's place, and that atom in a hole beside it.", "solution_energy_eV": {"r²SCAN": -4.06, "PBEsol": -4.02, "RPBE": -3.39}, "activation_energy_of_permeation_eV": {"r²SCAN": -1.46, "PBEsol": -1.14, "RPBE": -0.94}, "activation_energy_of_diffusion_eV": {"r²SCAN": 2.59, "PBEsol": 2.88, "RPBE": 2.44}, "r²SCAN": {"lowest_site": {"neighbours_Å": "Ta 2.05, Ta 2.12, Ta 2.14, Ta 2.21", "charge_e": -1.3, "cell's_moment_μB": {"with_the_guest": 0.0, "glass_alone": 0.0}, "wavenumbers_per_cm": "361, 460, 561", "partial_volume_Å³": 3.1, "estimated_change_at_a_relaxed_volume_eV": -0.01, "host's_largest_move_Å": "N 2.83", "without_the_guest": "the glass relaxes to another state, at +0.81 eV on the searches' settings", "atoms_near": "Ta -1.76 -1.02 0.25; Ta 1.63 -0.29 -1.33; Ta 1.38 0.96 1.34; Ta -0.58 2.08 -0.50; O -2.12 1.07 0.38; O 0.11 1.07 -2.28; N 1.22 -2.28 -0.95; N -0.78 -2.40 1.28; N 2.56 1.38 -0.35; N 1.12 -0.54 2.76; N -1.96 -2.14 -1.38"}, "highest_saddle": {"neighbours_Å": "Ta 1.94, Ta 2.01, Ta 2.10", "charge_e": -1.29, "cell's_moment_μB": {"with_the_guest": 0.0, "glass_alone": 0.0}, "wavenumbers_per_cm": "234i, 464, 732", "partial_volume_Å³": 12.0, "estimated_change_at_a_relaxed_volume_eV": -0.1, "host's_largest_move_Å": "Ta 0.74", "without_the_guest": "the glass relaxes back", "atoms_near": "Ta -1.64 0.53 -0.90; Ta 1.95 -0.42 -0.18; Ta -0.35 1.19 1.69; N 1.35 -0.04 2.09; N 1.12 -1.10 -2.17; O 1.13 -2.43 0.13; Ta 0.28 -1.90 2.03; Ta -0.19 -2.61 -1.47; Ta 1.43 2.49 -0.90; N -0.92 1.35 -2.54; Ta -2.54 -0.68 1.57; N 2.72 1.40 0.33; N -2.87 -1.10 -0.45"}, "total_energies_over_the_lowest_site's_on_the_searches'_settings_eV": {"an_even_sample_of_the_places": [["1 N, 5 Ta", 0.84], ["4 Ta", 1.15], ["4 Ta", 1.66], ["5 Ta", 1.58], ["4 Ta", 2.26], ["4 Ta", 2.17], ["1 N, 3 Ta", 2.32], ["1 N, 4 Ta", 3.15], ["1 N, 2 Ta", 4.3], ["1 N, 3 Ta", 5.26]], "one_period_of_the_chain": [{"from": "4 Ta", "site_eV": 0.48, "jump_Å": 2.3, "through": "3 Ta", "converged_saddle_eV": 2.66}, {"from": "5 Ta", "site_eV": 0.91, "jump_Å": 2.2, "through": "4 Ta", "top_eV": 1.91}, {"from": "4 Ta", "site_eV": 0.8, "jump_Å": 0.6, "through": "5 Ta", "top_eV": 1.04}, {"from": "4 Ta", "site_eV": 0.94, "jump_Å": 1.4, "through": "1 N, 5 Ta", "top_eV": 1.29}, {"from": "4 Ta", "site_eV": 0.91, "jump_Å": 1.7, "through": "3 Ta", "top_eV": 1.56}, {"from": "1 O, 5 Ta", "site_eV": 0.58, "jump_Å": 1.1, "through": "3 Ta", "top_eV": 1.54}, {"from": "3 Ta", "site_eV": 1.1, "jump_Å": 1.6, "through": "3 Ta", "top_eV": 1.68}, {"from": "1 O, 4 Ta", "site_eV": 0.98, "jump_Å": 2.8, "through": "3 Ta", "top_eV": 2.19}, {"from": "3 Ta", "site_eV": 0.34, "jump_Å": 1.8, "through": "3 Ta", "rough_path's_top_eV": 2.31}, {"from": "4 Ta", "site_eV": 1.84, "jump_Å": 1.3, "through": "4 Ta", "top_eV": 2.83}, {"from": "1 O, 4 Ta", "site_eV": 1.76, "jump_Å": 1.2, "through": "3 Ta", "top_eV": 2.18}, {"from": "5 Ta", "site_eV": 1.97, "jump_Å": 1.4, "through": "3 Ta", "top_eV": 2.4}, {"from": "1 N, 4 Ta", "site_eV": 2.06, "jump_Å": 1.3, "through": "4 Ta", "top_eV": 2.67}, {"from": "4 Ta", "site_eV": 2.53, "jump_Å": 1.3, "through": "5 Ta", "top_eV": 2.63}, {"from": "4 Ta", "site_eV": 2.58, "jump_Å": 0.8, "through": "4 Ta", "top_eV": 2.61}, {"from": "4 Ta", "site_eV": 1.66, "jump_Å": 1.1, "through": "5 Ta", "top_eV": 2.07}, {"from": "4 Ta", "site_eV": 1.5, "jump_Å": 1.2, "through": "1 O, 4 Ta", "top_eV": 2.16}, {"from": "4 Ta", "site_eV": 1.54, "jump_Å": 1.5, "through": "3 Ta", "top_eV": 1.85}, {"from": "4 Ta", "site_eV": 1.15, "jump_Å": 1.5, "through": "4 Ta", "top_eV": 2.16}, {"from": "4 Ta", "site_eV": 1.3, "jump_Å": 1.2, "through": "5 Ta", "top_eV": 1.75}, {"from": "4 Ta", "site_eV": 1.76, "jump_Å": 1.3, "through": "4 Ta", "top_eV": 2.32}, {"from": "1 O, 5 Ta", "site_eV": 1.49, "jump_Å": 0.9, "through": "4 Ta", "top_eV": 1.58}, {"from": "4 Ta", "site_eV": 1.65, "jump_Å": 1.3, "through": "4 Ta", "top_eV": 1.98}, {"from": "5 Ta", "site_eV": 1.2, "jump_Å": 1.9, "through": "4 Ta", "top_eV": 1.71}, {"from": "5 Ta", "site_eV": 1.3, "jump_Å": 1.6, "through": "3 Ta", "top_eV": 2.22}]}}}}, "doubts": ["The chain is one on which the added O atom itself travels. Trading places with the host's own O wasn't searched, and may be easier.", "Some of these results are doubtful; see the notes after them."], "notes_on_the_results": {"doubts": ["In cell 2, some or all of the glass's moves at the lowest site lead, without the guest, to a state 0.49 eV lower in r²SCAN. That energy counts from the lower glass, and the values that rest on it are unsure by as much.", "In cell 2, at the lowest site one of the host's N atoms has moved 2.5 Å, to another place. The search can miss lower sites of that sort, and the way to this one wasn't calculated.", "In cell 2, a site of the chain moved over 1 Å from all its sites when DFT relaxed it, so the chain may not join there as it does on the potential.", "In cell 3, at the lowest site one of the host's N atoms has moved 2.8 Å, to another place. The search can miss lower sites of that sort, and the way to this one wasn't calculated."]}, "run_times": ["r²SCAN relaxation of the glass alone, in VASP, 3 runs (112 atoms): 549 to 614 s each on 16 vCPUs (AMD EPYC).", "a map of the guest's sites and hops on the learned potential PET-MAD-S 1.6, 3 runs (113 atoms): 2,895 to 3,874 s each on 32 vCPUs (AMD EPYC).", "r²SCAN single points, relaxations and vibrations at the guest's sites, in VASP, 6 runs (113 atoms): 1,041 to 2,437 s each on 32 vCPUs (AMD EPYC, Intel Xeon).", "final r²SCAN single point without spin, in VASP, 13 runs (112 to 113 atoms): 622 to 1,725 s each on 32 vCPUs (AMD EPYC, Intel Xeon).", "final r²SCAN single point with spin, in VASP, 3 runs (112 atoms): 1,394 to 2,124 s each on 32 vCPUs (AMD EPYC, Intel Xeon).", "r²SCAN single points with and without spin, in VASP, 10 runs (112 to 113 atoms): 405 to 694 s each on 16 vCPUs (AMD EPYC, Intel Xeon).", "final PBEsol single point without spin, in VASP, 13 runs (112 to 113 atoms): 226 to 515 s each on 32 vCPUs (AMD EPYC, Intel Xeon).", "final RPBE single point without spin, in VASP, 13 runs (112 to 113 atoms): 344 to 549 s each on 32 vCPUs (AMD EPYC, Intel Xeon).", "r²SCAN relaxation of the glass with its guest taken out, in VASP, 16 runs (112 atoms): 466 to 2,818 s each on 16 vCPUs (AMD EPYC, Intel Xeon).", "r²SCAN single points, saddles and vibrations along the guest's chains of hops, in VASP, 3 runs (113 atoms): 5,766 to 18,990 s each on 32 vCPUs (Intel Xeon).", "the guest in the host's atoms' places, on the learned potential PET-MAD-S 1.6, 3 runs (113 atoms): 2,229 to 2,801 s each on 32 vCPUs (Intel Xeon).", "r²SCAN single points of the guest's gas or crystal, in VASP (2 atoms): 526 s on 16 vCPUs (AMD EPYC).", "PBEsol single points of the guest's gas or crystal, in VASP (2 atoms): 488 s on 16 vCPUs (AMD EPYC).", "RPBE single points of the guest's gas or crystal, in VASP (2 atoms): 416 s on 16 vCPUs (AMD EPYC)."]}